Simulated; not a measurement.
{"material": "amorphous Hf₄₂La₃₁Al₁₅Zr₁₂ oxide", "nominal_atomic_percent": {"Al": 5.42, "Hf": 15.16, "La": 11.19, "O": 63.9, "Zr": 4.33}, "how_its_cells_were_made": "The learned potential PET-MAD-S 1.6 cooled 6 melts of about 99 atoms (starting temperature 4100 to 4500 K) at 90 to 99 K/ps, with its pressure corrected to DFT's, to 45% of their starting temperature, and then to 300 K in a few ps. VASP, in r²SCAN+rVV10 without spin, then relaxed each glass's atoms and volume at 0 K. Springs kept the hot anions from pairing. So fast a quench leaves more disorder than a real glass has, and the composition may really crystallise or unmix.", "cell": "Number 5 of 6. One cell's values scatter about the glass's.", "atoms_in_the_cell": {"Al": 6, "Hf": 15, "La": 10, "O": 62, "Zr": 4}, "structure": {"method": "A learned potential's quench, last relaxed in r²SCAN+rVV10 by our DFT code.", "cubic_cell_side_angstrom": 10.997, "positions_angstrom": {"Al": [[5.39, 6.28, 5.55], [3.13, 2.88, 0.51], [1.3, 2.73, 9.1], [8.93, 7.92, 6.86], [10.96, 6.04, 5.53], [10.52, 9.11, 4.37]], "Hf": [[7.57, 10.17, 4.48], [7.66, 10.06, 9.21], [7.37, 3.92, 3.45], [6.88, 6.84, 2.71], [9.22, 5.64, 0.8], [4.5, 9.06, 4.77], [5.33, 4.2, 8.0], [1.02, 7.35, 1.02], [6.37, 1.45, 6.36], [8.88, 1.15, 2.32], [9.55, 9.22, 1.32], [8.13, 4.73, 6.39], [2.79, 9.32, 10.06], [10.69, 5.67, 8.7], [3.74, 5.93, 2.63]], "La": [[1.56, 0.03, 2.96], [1.45, 8.19, 7.18], [4.41, 1.95, 3.26], [5.67, 9.61, 1.32], [0.91, 3.9, 2.72], [8.61, 2.61, 9.23], [4.99, 1.06, 9.78], [2.54, 3.98, 6.02], [2.79, 0.49, 6.89], [10.34, 1.8, 5.67]], "O": [[6.41, 8.56, 3.9], [7.82, 8.36, 1.75], [8.71, 3.55, 4.9], [6.67, 5.77, 7.53], [9.26, 6.33, 6.03], [9.97, 7.41, 0.55], [7.55, 8.47, 7.81], [6.97, 0.13, 10.81], [4.25, 6.93, 4.3], [1.13, 4.44, 9.44], [3.83, 10.4, 8.62], [5.73, 4.77, 2.46], [8.14, 2.96, 1.85], [10.94, 1.9, 9.86], [8.56, 5.56, 2.75], [2.22, 2.11, 1.79], [0.41, 4.48, 4.86], [1.26, 2.29, 7.36], [2.89, 9.43, 5.81], [3.37, 4.5, 8.29], [7.04, 0.29, 2.83], [7.19, 5.83, 0.58], [3.4, 4.73, 0.54], [5.23, 7.8, 6.45], [0.97, 9.49, 0.21], [1.02, 6.88, 9.78], [0.38, 10.58, 4.97], [3.44, 7.64, 8.68], [4.62, 2.21, 7.27], [5.64, 10.72, 5.41], [2.77, 2.24, 9.94], [4.71, 4.8, 6.13], [0.36, 7.68, 5.09], [0.99, 5.83, 7.0], [3.8, 10.47, 0.28], [9.92, 0.3, 0.91], [9.28, 0.34, 8.54], [6.17, 2.64, 4.54], [6.86, 5.73, 4.69], [5.17, 7.2, 1.76], [9.01, 8.96, 5.42], [8.18, 0.79, 5.56], [4.82, 2.59, 0.91], [7.13, 3.15, 7.26], [6.25, 3.37, 9.76], [5.09, 5.78, 9.63], [6.02, 8.83, 9.87], [6.7, 0.54, 8.12], [9.28, 10.21, 3.26], [3.89, 10.19, 3.19], [2.91, 7.55, 0.27], [10.5, 1.83, 3.32], [0.15, 8.73, 2.59], [10.21, 7.61, 8.02], [0.18, 5.28, 1.1], [9.26, 9.48, 10.29], [9.29, 4.84, 9.97], [9.66, 4.06, 7.54], [1.26, 10.14, 8.65], [3.22, 4.2, 3.54], [1.88, 6.46, 2.6], [2.55, 1.65, 4.7]], "Zr": [[2.83, 5.85, 9.72], [10.76, 10.85, 9.86], [5.68, 4.6, 0.29], [5.65, 7.53, 8.44]]}}, "density": {"method": "The volume that VASP's r²SCAN+rVV10 gave after the learned potential's quench.", "known_error": "It was 4% from the measured density (root mean square) in 45 oxide glasses and dense films.", "g_per_cm3": 6.97}, "thermal_conductivity": {"method": "Calculated by the harmonic theory of Allen and Feldman, in r²SCAN+rVV10 without spin, by our plane-wave PAW DFT code. That relaxed the cell's atoms again at its volume, to 0.003 eV/Å, and found its force constants by perturbation theory, at 500 eV and Γ. They were interpolated to 4×4×4 wavevectors, with the long-ranged forces of the Born charges. A mode's diffusivity sums its couplings to the others by the heat flux, and we gave that sum's delta function a Gaussian's standard deviation of 1.1 meV, which is four spacings of the lower half of the modes. The modes have Bose–Einstein statistics, and the structure is frozen at every temperature. Anharmonicity, the long free paths of sound waves, any electrons' heat and a film's interfaces are left out.", "known_error": "It usually reads low, and it failed its check on films. For about 55 bulk oxide glasses at room temperature, it gave a median 0.8 of the measured value, and 0.65 to 1.1 for eight in ten. About a quarter of those were measured as diffusivities, which we multiplied by our own heat capacities. For 19 oxide and nitride films the median was 0.8 too, but that range was 0.5 to 1.6, and it predicted the changes between one laboratory's films no better than assuming none. In–Zn and In–Ga–Zn oxides read 0.45 to 0.75, and no oxide of Hf or Zr could be checked. Other temperatures are nearly unchecked, and the cold values can be much lower still, as Si₃N₄'s was at 100 K.", "at_300_k_w_per_m_k": 0.771, "along_x_y_and_z_at_300_k_w_per_m_k": [0.801, 0.777, 0.735], "by_temperature_w_per_m_k": {"100 K": 0.381, "150 K": 0.528, "200 K": 0.638, "250 K": 0.716, "300 K": 0.771, "400 K": 0.839, "500 K": 0.876, "600 K": 0.898}}, "dielectric_response": {"method": "Perturbation theory in r²SCAN+rVV10 by our DFT code, on a shifted 2×2×2 mesh, with the ions' part from the harmonic modes at Γ. One soft mode can dominate that part in a cell.", "known_error": "These weren't themselves checked against measurements. In 356 oxide cells both constants were a median 2% above those of a method in VASP, whose static constant erred by about 25% against measured oxides. That one was 1.6 to 1.8 times too high for five of nine films with much La or Zr, and only 0.4 to 0.6 of the four highest measured constants, those of Nb₂O₅, SrTa₂O₆, LaLuO₃ and a bismuth borate.", "electronic_dielectric_constant": 4.07, "static_dielectric_constant": 21.0, "mean_born_charges_e": {"Al": 2.87, "Hf": 4.83, "La": 4.13, "O": -2.42, "Zr": 4.81}}, "run_times": ["r²SCAN+rVV10 relaxation, perturbation theory with a field and Allen–Feldman sums in our DFT code (97 atoms): 618 s on 16 vCPUs (AMD EPYC)."]}